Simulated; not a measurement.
{"formula": "KLaS2", "space_group": "R-3m", "property": "point defect", "of": {"defect": "Cl on S's site"}, "method": {"name": "HSE06 supercell at one k-point, with the atoms held where r²SCAN+rVV10 left them after a search in PBEsol, and corrected for its size", "program": "VASP 6.6.1, with our DFT code for the band gap and the permittivities, and pydefect 0.10.1 for the correction"}, "notes": ["Charges from +1 to −1 were calculated, in a supercell of 48 atoms whose images lie 11.5 Å apart. There, at one mean-value k-point, away from Γ, VASP relaxed ten defect structures with PBEsol, and then, with r²SCAN+rVV10, the best at each charge that the defect held. A relaxation stops, often at its first step in the second functional, once it is predicted to gain under 4 meV more in the first or 8 meV in the second, and that gain is counted. One that runs out of steps may have up to 50 meV left. The size correction (after Kumagai and Oba) uses a static permittivity of 7.2 to 13.9 by axis.", "Only the nearest neighbours are listed, so longer bonds may be left out.", "The remaining notes are on the crystal's structure and ground state.", "The gap in r²SCAN+rVV10 is typically 20 to 30% too narrow, by our tests."], "caution": "Some of these results are doubtful; see the notes after them.", "structure": {"cell": {"a": 4.273, "c": 21.747}, "sites": [["K", "3a", 0, 0, 0], ["La", "3b", 0, 0, 0.5], ["S", "6c", 0, 0, 0.2374]], "relaxed_in": "r²SCAN+rVV10", "starting_structure": "a measured one from the Crystallography Open Database"}, "values": {"host_band_gap_eV": 3.49, "stable_charges": [1, 0], "transition_levels": [{"charges": "+1/0", "above_valence_band_eV": 3.42, "below_conduction_band_eV": 0.07, "kind": "shallow donor"}]}, "ground_state": {"method": "r²SCAN+rVV10", "program": "our DFT code", "energy_above_hull_meV_per_atom": 0, "magnetic_order": "none"}, "notes_on_the_results": {"notes": ["VASP then ran HSE06 on two of the defect's structures and on the perfect cell, with the atoms held. Those are the states that were stable in r²SCAN or might become so, and the hybrid hasn't tested any other charge. The valence-band top is the perfect cell's highest level, moved by r²SCAN's step from its k-point to the true top, and the gap of 3.5 eV is HSE06's by our DFT code.", "As the Fermi level rises through the gap, the defect's charge goes from +1 to 0. (+1/0) is shallow: no deeper state of its electron was found, and a hydrogen-like model with a calculated band mass of 0.67 free-electron masses binds it by roughly 0.072 eV. No negative state was found to be stable in the gap.", "Counting from the valence-band top, the study from r²SCAN+rVV10's energies, in the same gap, has (+1/0) shallow, about 0.072 eV from the conduction-band bottom by a hydrogen-like model.", "At a charge of +1, it has 3 La at 3.07 Å and 3 K at 3.26 Å, where S had 3 La at 2.91 Å and 3 K at 3.23 Å.", "In HSE06 some of the charge is in a band at a charge of 0, so that state is left out.", "Much of the conduction-band bottom lies on La, whose 4f levels r²SCAN+rVV10 misplaces, so the defect's levels are less sure than usual. At a charge of −1 the extra electrons spread widely from each of the search's usual starting structures that settled in PBEsol, whose conduction band lies too low. So four distorted starting structures were relaxed again at a k-point where that band lies 0.21 eV higher. None gave a settled structure with those electrons localised in the gap. A DX centre isn't ruled out.", "These further numbers aren't settled. A state at a charge of 0 isn't counted, since some of the charge is in a band. If it is counted, then by HSE06's own states, at +1 and 0, (+1/0) lies 0.04 eV below the conduction-band bottom. The energy of so spread an electron depends on the cell. At its one k-point, the perfect crystal's lowest empty level lies 0.22 eV above the conduction-band bottom, and the electron gains up to 0.10 eV by exchange with itself.", "A shallow level's depth isn't the hybrid's own, since the model takes its mass and permittivity from the study in r²SCAN. HSE06 often makes so wide a gap too narrow, by a few tenths of an eV or, in the widest, by over 2 eV, so levels may lie further from one edge or both than is given, and one just inside the true gap may be missed."], "on_the_method": {"known_error": "Twenty donors' levels were 0.13 eV from measured ones on average, but the eight deeper than 0.1 eV were 0.3 off and the worst 1.2."}}, "run_times": {"this_property": ["Our DFT code, r²SCAN single point, 2 runs (4 atoms): 4 s (108 k-points) and 5 s (392 k-points) on 4 vCPUs (AMD EPYC).", "Our DFT code, r²SCAN single point with band energies, 2 runs (4 atoms, 108 k-points): 5 s (bands at 68 k-points) and 6 s (bands at 8 k-points) on 4 vCPUs (AMD EPYC).", "Our DFT code, HSE06 single point with band energies (4 atoms, 108 k-points, bands at 1 k-point): 20 s on 16 vCPUs (Intel Xeon).", "Our DFT code, r²SCAN single point with band energies (4 atoms, 196 k-points, bands at 4 k-points): 5 s on 4 vCPUs (Intel Xeon).", "Our DFT code, r²SCAN DFPT Γ-point phonons, permittivity and Born charges with their ground state (4 atoms, 108 k-points, further k-points of its own for the field's response): 33 s on 4 vCPUs (Intel Xeon).", "pydefect, finite-size charge corrections, 11 runs: 2 to 3 s each on 4 vCPUs, summing to 25 s.", "Its runs, timed or not, include those on the perfect crystal, and the semilocal search for the defect's structures."]}}